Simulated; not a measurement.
{"formula": "C20H32Ag2N6O6P2", "space_group": "P-1", "property": "orbital make-up of the electronic states", "method": {"name": "r²SCAN+rVV10, with Löwdin's projections of the states", "program": "our DFT code", "known_error": "In our tests on 61 crystals, our DFT code and VASP agreed within 0.05 eV on a centre and 1 point on a share nine times in ten, but another choice of orbitals often changes a share by 10 to 60% of itself, and typically moves a centre by 0.1 eV, or by 0.3 for an early metal's d and 0.7 for a metal's p."}, "notes": ["Our DFT code projects the states on free atoms' orbitals, made orthogonal by Löwdin's method, and our own script averages over energy, so counts and shares are approximate.", "A shell's centre is the mean energy of the middle 80% of its filled states, over all its element's atoms, and its marks are the means around their 10% and 90% points. Its count includes its share of the bonds, so a formally empty shell has one too.", "Energies are from the valence-band top, and states are counted down to −12 eV. A shell may have gaps between its marks, so its centre is a mean and needn't be a level. Weight in a distant band can pull a mark far out, and the centre too.", "The shares of the highest filled and the lowest empty state are means over any states that are degenerate with them. Those within 0.3 eV can differ, since a flatter band nearby can outweigh that state.", "The rest of the states lies in shells that aren't named, such as most elements' outer s, or in no orbital, as between the atoms. Most metals' empty p shells aren't projected on, so their neighbours' counts and shares take in part of that weight.", "The remaining notes are on the crystal's structure and ground state.", "r²SCAN+rVV10 puts Cu's and Ag's filled d levels too high, so such a compound's gap is typically 0.6 to 1.1 eV too narrow, and can close."], "caution": "Some of these results are doubtful; see the notes after them.", "values": {"filled_shells": {"Ag 4d": {"electrons_per_atom": 9.8, "centre_eV": -2.62, "lower_mark_eV": -4.3, "upper_mark_eV": -1.1}, "C 2p": {"electrons_per_atom": 2.8, "centre_eV": -5.91, "lower_mark_eV": -10.0, "upper_mark_eV": -2.8}, "P 3p": {"electrons_per_atom": 2.9, "centre_eV": -3.86, "lower_mark_eV": -8.2, "upper_mark_eV": -0.4}, "O 2p": {"electrons_per_atom": 4.9, "centre_eV": -3.85, "lower_mark_eV": -7.8, "upper_mark_eV": -1.2}, "N 2p": {"electrons_per_atom": 3.4, "centre_eV": -4.57, "lower_mark_eV": -9.7, "upper_mark_eV": -0.3}, "H 1s": {"electrons_per_atom": 0.6, "centre_eV": -6.19, "lower_mark_eV": -10.4, "upper_mark_eV": -3.7}}, "shares_within_0.3_eV_of_the_valence_band_top_percent": {"N 2p": 60, "P 3p": 10, "Ag 4d": 9, "C 2p": 6, "H 1s": 5, "O 2p": 3, "the rest": 6}, "shares_within_0.3_eV_of_the_conduction_band_bottom_percent": {"C 2p": 74, "O 2p": 19, "H 1s": 1, "P 3p": 1, "the rest": 5}, "shares_of_the_highest_filled_state_percent": {"N 2p": 51, "Ag 4d": 19, "P 3p": 9, "C 2p": 7, "O 2p": 5, "H 1s": 4, "the rest": 6}, "shares_of_the_lowest_empty_state_percent": {"C 2p": 72, "O 2p": 18, "P 3p": 1, "H 1s": 1, "the rest": 6}}, "structure": {"cell": {"a": 6.958, "b": 9.715, "c": 10.101, "alpha": 95.13, "beta": 108.65, "gamma": 107.25}, "sites": [["Ag", "2i", 0.0375, 0.4082, 0.3537], ["C", "2i", 0.0518, 0.8791, 0.4566], ["C", "2i", 0.1096, 0.7496, 0.412], ["C", "2i", 0.1601, 0.1381, 0.5557], ["C", "2i", 0.172, 0.1359, 0.1724], ["C", "2i", 0.2113, 0.0184, 0.5125], ["C", "2i", 0.2666, 0.4055, 0.0866], ["C", "2i", 0.3089, 0.1867, 0.982], ["C", "2i", 0.3799, 0.6114, 0.872], ["C", "2i", 0.458, 0.8413, 0.7966], ["C", "2i", 0.464, 0.6271, 0.6556], ["P", "2i", 0.2446, 0.3334, 0.2466], ["O", "2i", 0.0112, 0.3762, 0.5828], ["O", "2i", 0.2516, 0.803, 0.1022], ["O", "2i", 0.2696, 0.7713, 0.3756], ["N", "2i", 0.3174, 0.1093, 0.1025], ["N", "2i", 0.36, 0.6808, 0.7456], ["N", "2i", 0.3991, 0.3462, 0.0276], ["H", "2i", 0.007, 0.0963, 0.0942], ["H", "2i", 0.1037, 0.3755, 0.0068], ["H", "2i", 0.1406, 0.1551, 0.9106], ["H", "2i", 0.1763, 0.0743, 0.2583], ["H", "2i", 0.2644, 0.7956, 0.2003], ["H", "2i", 0.2689, 0.906, 0.0971], ["H", "2i", 0.2854, 0.2454, 0.6003], ["H", "2i", 0.2861, 0.6473, 0.9272], ["H", "2i", 0.3394, 0.5256, 0.1164], ["H", "2i", 0.3141, 0.4922, 0.8354], ["H", "2i", 0.3767, 0.0337, 0.5232], ["H", "2i", 0.3621, 0.8756, 0.8514], ["H", "2i", 0.4036, 0.1532, 0.9259], ["H", "2i", 0.3829, 0.5082, 0.6186], ["H", "2i", 0.4419, 0.6774, 0.5616], ["H", "2i", 0.4524, 0.8946, 0.7053]], "relaxed_in": "r²SCAN+rVV10", "starting_structure": "a measured one from the Crystallography Open Database"}, "ground_state": {"method": "r²SCAN+rVV10", "program": "our DFT code", "energy_above_hull_meV_per_atom": 270, "magnetic_order": "none"}, "notes_on_the_results": {"notes": ["What a shell has below the lowest energy that is counted, as in the 2s bands of N, O and F, is left out, so its count can be short. That limit may run through a band here, so the marks and centres of C 2p and H 1s may depend on it."]}, "run_times": {"this_property": ["Our DFT code, r²SCAN+rVV10 single point with density of states (68 atoms, 36 k-points, 324-point k-mesh for the density of states): 2.4 min on 16 vCPUs (AMD EPYC)."]}}